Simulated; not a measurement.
{"formula": "SrPdCu2", "space_group": "Pmmn", "property": "plasma frequency and Fermi velocity", "method": {"name": "r²SCAN", "program": "The DFT code and BoltzTraP2 26.3.1", "known_error": "In our tests on 28 metals, its plasma frequencies missed the measured ones by 13% in the median and were mostly too high, most of all in the magnets Fe and FeSn, at 1.7 and 2.6 times the measured."}, "notes": ["BoltzTraP2 interpolated the bands from 4032 irreducible k-points. The sums over the Fermi surface are at 300 K, without spin–orbit coupling. The plasma frequency is Drude's, unscreened. All electrons are taken to have one mean free path λ, which isn't calculated. Correlations that make electrons heavier are left out."], "values": {"plasma_frequency_eV": 4.32, "rms_fermi_velocity_1e5_m_per_s": 6.43, "resistivity_times_mean_free_path_1e-16_ohm_m2": 18.2, "lowest_plasma_frequency_eV": 2.84, "highest_plasma_frequency_eV": 5.6, "resistivity_times_mean_free_path_along_best_axis_1e-16_ohm_m2": 11.9, "resistivity_times_mean_free_path_along_worst_axis_1e-16_ohm_m2": 33.9}, "structure": {"origin_choice": 2, "cell": {"a": 4.258, "b": 6.619, "c": 5.713}, "sites": [["Sr", "2a", 0.25, 0.25, 0.1162], ["Pd", "2b", 0.25, 0.75, 0.3229], ["Cu", "4e", 0.25, 0.0569, 0.5966]], "relaxed_in": "r²SCAN", "starting_structure": "a calculated one from the Alexandria database"}, "ground_state": {"method": "r²SCAN", "program": "dft", "energy_above_hull_meV_per_atom": 52, "magnetic_order": "none"}, "notes_on_the_results": {"notes": ["The plasma frequency is 5.60 eV along a, 4.05 along b and 2.84 along c, with a root mean square of 4.32. On their own k-mesh, these sums have 0.35 states per eV and atom at the Fermi level.", "The resistivity times λ is 11.9 × 10⁻¹⁶ Ω m² along a, 19.4 along b and 33.9 along c, with a harmonic mean of 18.2."]}, "run_times": {"this_property": ["r²SCAN single point with band energies (8 atoms, 280 k-points, bands at 96 k-points): 49 s on 4 vCPUs (Intel Xeon).", "r²SCAN single point with band energies, 12 runs (8 atoms, 280 k-points): from 6 s (bands at 216 k-points) to 27 s (bands at 1,008 k-points) on 16 vCPUs, summing to 3.4 min.", "BoltzTraP2, band interpolation and Boltzmann transport, 4 runs (8 atoms, 4 bands): from 5 s (96 irreducible k-points) to 16 s (1,480 irreducible k-points) on 4 vCPUs (AMD EPYC), summing to 33 s.", "BoltzTraP2, band interpolation and Boltzmann transport (8 atoms, 4 bands, 4,032 irreducible k-points): 64 s on 32 vCPUs (AMD EPYC).", "Together these used 95 vCPU-minutes."]}}